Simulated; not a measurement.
{"formula": "Rb2CaCl3F", "space_group": "Immm", "property": "band gap", "method": {"name": "HSE06, without phonons or spin–orbit coupling, but for the values that name the coupling", "program": "dft"}, "structure": {"cell": {"a": 4.363, "b": 5.334, "c": 16.964}, "sites": [["Rb", "4i", 0, 0, 0.3529], ["Ca", "2a", 0, 0, 0], ["Cl", "2d", 0.5, 0, 0.5], ["Cl", "4i", 0, 0, 0.1627], ["F", "2b", 0, 0.5, 0.5]], "relaxed_in": "r²SCAN+rVV10", "starting_structure": "a calculated one from the Alexandria database"}, "values": {"band_gap_eV": 6.58, "gap_type": "direct", "valence_top_at": "Γ", "conduction_bottom_at": "Γ", "least_direct_gap_eV": 6.58, "band_gap_with_spin_orbit_eV": 6.57}, "ground_state": {"method": "r²SCAN+rVV10", "program": "dft", "energy_above_hull_meV_per_atom": 41, "band_gap_eV": 5.8, "magnetic_order": "none"}, "notes_on_the_results": {"notes": ["The gap with spin–orbit coupling is HSE06's, less the 0.01 eV that the coupling takes from the gap in r²SCAN on this structure."], "on_the_method": {"known_error": "In our tests on 19 halides to which it gave over 6 eV, HSE06 was 2 eV narrower than the measured gap on average."}}, "run_times": {"this_property": ["HSE06 single point with band energies (7 atoms, 40 k-points, bands at 4 k-points): 15 s on 16 vCPUs (Intel Xeon).", "r²SCAN single point, 2 runs (7 atoms): 10 s (64 k-points) and 16 s (240 k-points) on 4 vCPUs (Intel Xeon).", "r²SCAN single point with band energies, 2 runs (7 atoms, 64 k-points): 5 s (bands at 4 k-points) and 19 s (bands at 59 k-points) on 4 vCPUs (Intel Xeon).", "r²SCAN+SOC single point with band energies (7 atoms, 64 k-points, with a search for the band edges over many further k-points): 8 s on 16 vCPUs (Intel Xeon).", "Together these used 9.5 vCPU-minutes.", "Of these, the runs added for a study of the band edges with spin–orbit coupling (methods run: r²SCAN, r²SCAN+SOC) used 5.5 vCPU-minutes.", "A calculation may also rest on runs that weren't added for it."]}}